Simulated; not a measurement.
{"material": "amorphous InPO₄ on GaN", "family": "amorphous insulators on GaN and silicon carbide", "design": {"channel": "GaN", "host": "P", "guest": "In", "share": 0.5, "nitrogen": 0}, "what": "one periodic stack of amorphous InPO₄ and GaN(0001), with two interfaces", "formula": "Ga120In20H18N120O89P20", "method": "Quenched from the melt with the learned potential PET-MAD, and partly relaxed in r²SCAN with the channel's inner planes held. The barriers use this stack's line-up, HSE06 edges for the channel, and dielectric-dependent PBE0 edges for the vibrating glass. The channel is two mirrored halves, whose backs are capped with hydrogen and face each other across a gap.", "check_against_measurements": {"summary": "Barriers for holes were compared with 18 photoemission values from three groups, mostly of simple oxides on GaN. A change of insulator within one group's values was 0.63 eV off, against 1.03 eV for predicting no change, but among the metal oxides alone it was hardly better than predicting no change. Barriers for electrons failed the same check (1.6 eV off, no better than no change), and oxynitrides, the interface's own dipole and the other properties are unchecked.", "properties": {"barrier for holes": {"bar": "missed, with an error in a change of 0.63 eV, where 0.5 was allowed and predicting no change gives 1.03", "least_change_taken_as_resolved": "0.65 eV"}}, "failed": {"barrier for electrons": "an error in a change of 1.63 eV, against a bar of 0.50 and 1.60 for predicting no change"}}, "known_limit": "Against 12 measured cases on GaN and SiC, ten of this method's conduction edges were within about 0.8 eV, as often high as low. MgO's was about 3 eV too low, and that of an oxide of Al and Ti 1.5 eV too high. So a change in the barrier for electrons between insulators was no better than predicting none.", "caveats": ["By our own rule, a cell is partly crystallised if its cations' strongest Bragg peak is over half a perfect crystal's. Glassy ones have 0.15 to 0.4 of it, and some lie between.", "The hybrid's gaps of these glasses can miss those of real films by about 2 eV either way. Silica's is 9.9 eV against a measured 8.9 (Afanas'ev and Stesmans, 2000), and MgO's barriers on GaN are 2.3 eV for holes and 0.1 for electrons, against a measured 1.2 and 2.8 (Supardan and colleagues, 2019)."], "quench_ps": 13.8, "partly_crystallised": false, "strongest_bragg_peak_of_the_cations": 0.19, "barriers_ev": {"electrons": 0.565, "holes": 2.275}, "r2scan_gap_at_one_k_point_ev": 2.317, "largest_force_left_ev_angstrom": 0.127, "structure_from_learned_potential": {"lattice_angstrom": [[9.567, 5.524, 0.0], [-9.567, 5.524, 0.0], [0.0, 0.0, 48.026]], "sites_fractional": [["Ga", 0.9966, 0.498, 0.5846], ["Ga", 0.1679, 0.8332, 0.5842], ["Ga", 0.9957, 0.9994, 0.5827], ["Ga", 0.1644, 0.3338, 0.5827], ["Ga", 0.3272, 0.6609, 0.582], ["Ga", 0.3355, 0.1697, 0.5851], ["Ga", 0.4969, 0.4983, 0.5831], ["Ga", 0.6588, 0.8415, 0.5834], ["Ga", 0.5003, 0.9944, 0.5878], ["Ga", 0.6671, 0.3304, 0.5846], ["Ga", 0.8234, 0.6672, 0.5854], ["Ga", 0.8288, 0.1627, 0.5867], ["N", 0.1612, 0.6645, 0.5702], ["N", 0.3333, 0.0016, 0.5715], ["N", 0.1645, 0.1661, 0.5711], ["N", 0.3321, 0.4969, 0.5694], ["N", 0.4867, 0.828, 0.5695], ["N", 0.5048, 0.3361, 0.5705], ["N", 0.6624, 0.6727, 0.5711], ["N", 0.8318, 0.0012, 0.5701], ["N", 0.6627, 0.1592, 0.5717], ["N", 0.833, 0.5052, 0.5719], ["N", 0.9964, 0.8306, 0.5726], ["N", 0.9934, 0.3303, 0.571], ["Ga", 0.1658, 0.6664, 0.5301], ["Ga", 0.3344, 0.0005, 0.5311], ["Ga", 0.1671, 0.1668, 0.5303], ["Ga", 0.3336, 0.4998, 0.5294], ["Ga", 0.4981, 0.8335, 0.5298], ["Ga", 0.501, 0.3334, 0.5303], ["Ga", 0.6664, 0.668, 0.5304], ["Ga", 0.833, 0.0009, 0.5301], ["Ga", 0.6659, 0.1645, 0.5311], ["Ga", 0.8335, 0.5008, 0.5309], ["Ga", 0.9995, 0.8324, 0.5308], ["Ga", 0.9982, 0.3324, 0.5306], ["N", 0.0, 0.5, 0.5168], ["N", 0.1667, 0.8333, 0.5168], ["N", 0.0, 0.0, 0.5168], ["N", 0.1667, 0.3333, 0.5168], ["N", 0.3333, 0.6667, 0.5168], ["N", 0.3333, 0.1667, 0.5168], ["N", 0.5, 0.5, 0.5168], ["N", 0.6667, 0.8333, 0.5168], ["N", 0.5, 0.0, 0.5168], ["N", 0.6667, 0.3333, 0.5168], ["N", 0.8333, 0.6667, 0.5168], ["N", 0.8333, 0.1667, 0.5168], ["Ga", 0.0, 0.5, 0.4761], ["Ga", 0.1667, 0.8333, 0.4761], ["Ga", 0.0, 0.0, 0.4761], ["Ga", 0.1667, 0.3333, 0.4761], ["Ga", 0.3333, 0.6667, 0.4761], ["Ga", 0.3333, 0.1667, 0.4761], ["Ga", 0.5, 0.5, 0.4761], ["Ga", 0.6667, 0.8333, 0.4761], ["Ga", 0.5, 0.0, 0.4761], ["Ga", 0.6667, 0.3333, 0.4761], ["Ga", 0.8333, 0.6667, 0.4761], ["Ga", 0.8333, 0.1667, 0.4761], ["N", 0.1667, 0.6667, 0.4627], ["N", 0.3333, 1.0, 0.4627], ["N", 0.1667, 0.1667, 0.4627], ["N", 0.3333, 0.5, 0.4627], ["N", 0.5, 0.8333, 0.4627], ["N", 0.5, 0.3333, 0.4627], ["N", 0.6667, 0.6667, 0.4627], ["N", 0.8333, 1.0, 0.4627], ["N", 0.6667, 0.1667, 0.4627], ["N", 0.8333, 0.5, 0.4627], ["N", 0.0, 0.8333, 0.4627], ["N", 1.0, 0.3333, 0.4627], ["Ga", 0.1667, 0.6667, 0.422], ["Ga", 0.3333, 1.0, 0.422], ["Ga", 0.1667, 0.1667, 0.422], ["Ga", 0.3333, 0.5, 0.422], ["Ga", 0.5, 0.8333, 0.422], ["Ga", 0.5, 0.3333, 0.422], ["Ga", 0.6667, 0.6667, 0.422], ["Ga", 0.8333, 1.0, 0.422], ["Ga", 0.6667, 0.1667, 0.422], ["Ga", 0.8333, 0.5, 0.422], ["Ga", 0.0, 0.8333, 0.422], ["Ga", 1.0, 0.3333, 0.422], ["N", 0.0, 0.5, 0.4087], ["N", 0.1667, 0.8333, 0.4087], ["N", 0.0, 0.0, 0.4087], ["N", 0.1667, 0.3333, 0.4087], ["N", 0.3333, 0.6667, 0.4087], ["N", 0.3333, 0.1667, 0.4087], ["N", 0.5, 0.5, 0.4087], ["N", 0.6667, 0.8333, 0.4087], ["N", 0.5, 0.0, 0.4087], ["N", 0.6667, 0.3333, 0.4087], ["N", 0.8333, 0.6667, 0.4087], ["N", 0.8333, 0.1667, 0.4087], ["Ga", 0.0, 0.5, 0.3679], ["Ga", 0.1667, 0.8333, 0.3679], ["Ga", 0.0, 0.0, 0.3679], ["Ga", 0.1667, 0.3333, 0.3679], ["Ga", 0.3333, 0.6667, 0.3679], ["Ga", 0.3333, 0.1667, 0.3679], ["Ga", 0.5, 0.5, 0.3679], ["Ga", 0.6667, 0.8333, 0.3679], ["Ga", 0.5, 0.0, 0.3679], ["Ga", 0.6667, 0.3333, 0.3679], ["Ga", 0.8333, 0.6667, 0.3679], ["Ga", 0.8333, 0.1667, 0.3679], ["N", 0.1667, 0.6667, 0.3546], ["N", 0.3333, 1.0, 0.3546], ["N", 0.1667, 0.1667, 0.3546], ["N", 0.3333, 0.5, 0.3546], ["N", 0.5, 0.8333, 0.3546], ["N", 0.5, 0.3333, 0.3546], ["N", 0.6667, 0.6667, 0.3546], ["N", 0.8333, 1.0, 0.3546], ["N", 0.6667, 0.1667, 0.3546], ["N", 0.8333, 0.5, 0.3546], ["N", 0.0, 0.8333, 0.3546], ["N", 1.0, 0.3333, 0.3546], ["H", 0.3333, 1.0, 0.3333], ["H", 0.1667, 0.1667, 0.3333], ["H", 0.3333, 0.5, 0.3333], ["H", 0.5, 0.8333, 0.3333], ["H", 0.6667, 0.6667, 0.3333], ["H", 0.6667, 0.1667, 0.3333], ["H", 0.8333, 0.5, 0.3333], ["H", 0.0, 0.8333, 0.3333], ["H", 1.0, 0.3333, 0.3333], ["Ga", 0.9954, 0.4954, 0.0004], ["Ga", 0.1642, 0.8326, 0.0015], ["Ga", 0.0066, 0.0049, 0.0023], ["Ga", 0.1734, 0.3345, 0.0009], ["Ga", 0.3464, 0.6864, 0.9999], ["Ga", 0.3423, 0.1611, 0.9987], ["Ga", 0.5216, 0.4947, 0.9987], ["Ga", 0.679, 0.8365, 0.9959], ["Ga", 0.4982, 0.0043, 0.9993], ["Ga", 0.65, 0.3257, 0.9991], ["Ga", 0.836, 0.6645, 0.9994], ["Ga", 0.8358, 0.1691, 0.0011], ["N", 0.1677, 0.6639, 0.0122], ["N", 0.3287, 0.993, 0.015], ["N", 0.1749, 0.1687, 0.0137], ["N", 0.3462, 0.5091, 0.0083], ["N", 0.5173, 0.8428, 0.013], ["N", 0.4899, 0.3262, 0.016], ["N", 0.672, 0.6693, 0.0123], ["N", 0.8385, 0.0025, 0.0128], ["N", 0.6722, 0.1699, 0.0139], ["N", 0.831, 0.4967, 0.0135], ["N", 0.9993, 0.8341, 0.0137], ["N", 0.0063, 0.3341, 0.0134], ["Ga", 0.1666, 0.6661, 0.0537], ["Ga", 0.3334, 0.0002, 0.0545], ["Ga", 0.169, 0.1669, 0.0541], ["Ga", 0.3363, 0.5017, 0.0527], ["Ga", 0.5039, 0.8359, 0.0535], ["Ga", 0.4987, 0.3321, 0.055], ["Ga", 0.6675, 0.6676, 0.0532], ["Ga", 0.8329, 0.9995, 0.0536], ["Ga", 0.6671, 0.1676, 0.0539], ["Ga", 0.8321, 0.4991, 0.0536], ["Ga", 0.9996, 0.8329, 0.0543], ["Ga", 0.0003, 0.3332, 0.0541], ["N", 0.0, 0.5, 0.0674], ["N", 0.1667, 0.8333, 0.0674], ["N", 0.0, 0.0, 0.0674], ["N", 0.1667, 0.3333, 0.0674], ["N", 0.3333, 0.6667, 0.0674], ["N", 0.3333, 0.1667, 0.0674], ["N", 0.5, 0.5, 0.0674], ["N", 0.6667, 0.8333, 0.0674], ["N", 0.5, 0.0, 0.0674], ["N", 0.6667, 0.3333, 0.0674], ["N", 0.8333, 0.6667, 0.0674], ["N", 0.8333, 0.1667, 0.0674], ["Ga", 0.0, 0.5, 0.1082], ["Ga", 0.1667, 0.8333, 0.1082], ["Ga", 0.0, 0.0, 0.1082], ["Ga", 0.1667, 0.3333, 0.1082], ["Ga", 0.3333, 0.6667, 0.1082], ["Ga", 0.3333, 0.1667, 0.1082], ["Ga", 0.5, 0.5, 0.1082], ["Ga", 0.6667, 0.8333, 0.1082], ["Ga", 0.5, 0.0, 0.1082], ["Ga", 0.6667, 0.3333, 0.1082], ["Ga", 0.8333, 0.6667, 0.1082], ["Ga", 0.8333, 0.1667, 0.1082], ["N", 0.1667, 0.6667, 0.1215], ["N", 0.3333, 1.0, 0.1215], ["N", 0.1667, 0.1667, 0.1215], ["N", 0.3333, 0.5, 0.1215], ["N", 0.5, 0.8333, 0.1215], ["N", 0.5, 0.3333, 0.1215], ["N", 0.6667, 0.6667, 0.1215], ["N", 0.8333, 1.0, 0.1215], ["N", 0.6667, 0.1667, 0.1215], ["N", 0.8333, 0.5, 0.1215], ["N", 0.0, 0.8333, 0.1215], ["N", 1.0, 0.3333, 0.1215], ["Ga", 0.1667, 0.6667, 0.1622], ["Ga", 0.3333, 1.0, 0.1622], ["Ga", 0.1667, 0.1667, 0.1622], ["Ga", 0.3333, 0.5, 0.1622], ["Ga", 0.5, 0.8333, 0.1622], ["Ga", 0.5, 0.3333, 0.1622], ["Ga", 0.6667, 0.6667, 0.1622], ["Ga", 0.8333, 1.0, 0.1622], ["Ga", 0.6667, 0.1667, 0.1622], ["Ga", 0.8333, 0.5, 0.1622], ["Ga", 0.0, 0.8333, 0.1622], ["Ga", 1.0, 0.3333, 0.1622], ["N", 0.0, 0.5, 0.1756], ["N", 0.1667, 0.8333, 0.1756], ["N", 0.0, 0.0, 0.1756], ["N", 0.1667, 0.3333, 0.1756], ["N", 0.3333, 0.6667, 0.1756], ["N", 0.3333, 0.1667, 0.1756], ["N", 0.5, 0.5, 0.1756], ["N", 0.6667, 0.8333, 0.1756], ["N", 0.5, 0.0, 0.1756], ["N", 0.6667, 0.3333, 0.1756], ["N", 0.8333, 0.6667, 0.1756], ["N", 0.8333, 0.1667, 0.1756], ["Ga", 0.0, 0.5, 0.2163], ["Ga", 0.1667, 0.8333, 0.2163], ["Ga", 0.0, 0.0, 0.2163], ["Ga", 0.1667, 0.3333, 0.2163], ["Ga", 0.3333, 0.6667, 0.2163], ["Ga", 0.3333, 0.1667, 0.2163], ["Ga", 0.5, 0.5, 0.2163], ["Ga", 0.6667, 0.8333, 0.2163], ["Ga", 0.5, 0.0, 0.2163], ["Ga", 0.6667, 0.3333, 0.2163], ["Ga", 0.8333, 0.6667, 0.2163], ["Ga", 0.8333, 0.1667, 0.2163], ["N", 0.1667, 0.6667, 0.2296], ["N", 0.3333, 1.0, 0.2296], ["N", 0.1667, 0.1667, 0.2296], ["N", 0.3333, 0.5, 0.2296], ["N", 0.5, 0.8333, 0.2296], ["N", 0.5, 0.3333, 0.2296], ["N", 0.6667, 0.6667, 0.2296], ["N", 0.8333, 1.0, 0.2296], ["N", 0.6667, 0.1667, 0.2296], ["N", 0.8333, 0.5, 0.2296], ["N", 0.0, 0.8333, 0.2296], ["N", 1.0, 0.3333, 0.2296], ["H", 0.3333, 1.0, 0.2509], ["H", 0.1667, 0.1667, 0.2509], ["H", 0.3333, 0.5, 0.2509], ["H", 0.5, 0.8333, 0.2509], ["H", 0.6667, 0.6667, 0.2509], ["H", 0.6667, 0.1667, 0.2509], ["H", 0.8333, 0.5, 0.2509], ["H", 0.0, 0.8333, 0.2509], ["H", 1.0, 0.3333, 0.2509], ["P", 0.3047, 0.9085, 0.6427], ["O", 0.821, 0.6843, 0.7245], ["P", 0.2809, 0.8303, 0.9465], ["O", 0.3992, 0.1318, 0.7495], ["O", 0.0516, 0.3325, 0.723], ["O", 0.9256, 0.8415, 0.6727], ["O", 0.5974, 0.3781, 0.7394], ["O", 0.5917, 0.4705, 0.8629], ["O", 0.6605, 0.0462, 0.9204], ["O", 0.1432, 0.6583, 0.878], ["O", 0.0831, 0.6842, 0.8198], ["O", 0.9756, 0.9961, 0.6217], ["In", 0.8749, 0.2312, 0.8109], ["O", 0.0954, 0.1014, 0.8556], ["O", 0.3248, 0.2565, 0.696], ["P", 0.1586, 0.1735, 0.949], ["P", 0.887, 0.9377, 0.6881], ["In", 0.0701, 0.4687, 0.9303], ["O", 0.7062, 0.7826, 0.7551], ["In", 0.7912, 0.4944, 0.9421], ["O", 0.0431, 0.5054, 0.6227], ["O", 0.6704, 0.152, 0.7265], ["O", 0.8165, 0.1049, 0.8523], ["O", 0.3657, 0.3314, 0.759], ["O", 0.2989, 0.3147, 0.8298], ["In", 0.6509, 0.8533, 0.9188], ["O", 0.4394, 0.9997, 0.6251], ["In", 0.32, 0.4348, 0.793], ["O", 0.5675, 0.2142, 0.8375], ["O", 0.6266, 0.4419, 0.9713], ["O", 0.1817, 0.7916, 0.7639], ["O", 0.9119, 0.606, 0.8597], ["P", 0.5607, 0.4307, 0.8931], ["In", 0.5928, 0.753, 0.7914], ["O", 0.3874, 0.8312, 0.9689], ["O", 0.5079, 0.5257, 0.6214], ["P", 0.673, 0.1686, 0.6947], ["O", 0.6333, 0.5032, 0.6633], ["O", 0.3773, 0.603, 0.8733], ["O", 0.4789, 0.8402, 0.7765], ["In", 0.2841, 0.771, 0.7973], ["O", 0.9172, 0.2572, 0.7685], ["O", 0.6203, 0.7218, 0.6552], ["O", 0.8937, 0.1743, 0.6244], ["In", 0.926, 0.8457, 0.9357], ["O", 0.4254, 0.438, 0.9016], ["O", 0.2286, 0.4575, 0.9136], ["P", 0.9432, 0.5651, 0.8291], ["O", 0.0096, 0.7701, 0.9014], ["O", 0.8135, 0.1471, 0.9626], ["O", 0.3677, 0.8824, 0.726], ["In", 0.984, 0.7287, 0.6969], ["O", 0.1804, 0.5002, 0.664], ["In", 0.5203, 0.0197, 0.7543], ["O", 0.514, 0.2776, 0.8991], ["O", 0.3011, 0.1893, 0.9585], ["P", 0.684, 0.9567, 0.8485], ["O", 0.0807, 0.1842, 0.6575], ["P", 0.7069, 0.7222, 0.7268], ["P", 0.5411, 0.0874, 0.821], ["In", 0.757, 0.3973, 0.6551], ["O", 0.2054, 0.686, 0.9346], ["O", 0.9191, 0.54, 0.6788], ["O", 0.4685, 0.6641, 0.9228], ["O", 0.7113, 0.2743, 0.9352], ["P", 0.0568, 0.299, 0.7538], ["O", 0.9623, 0.4337, 0.8331], ["O", 0.9518, 0.4609, 0.9632], ["P", 0.0057, 0.6467, 0.8873], ["O", 0.5559, 0.9827, 0.8424], ["O", 0.8628, 0.9388, 0.9079], ["O", 0.0889, 0.1786, 0.7557], ["O", 0.8888, 0.6883, 0.9618], ["In", 0.0275, 0.4475, 0.6939], ["O", 0.3046, 0.6096, 0.8144], ["In", 0.9795, 0.128, 0.888], ["O", 0.5654, 0.6051, 0.7173], ["P", 0.4787, 0.2885, 0.7594], ["O", 0.1423, 0.1618, 0.918], ["O", 0.9996, 0.0409, 0.7066], ["O", 0.5366, 0.2918, 0.788], ["O", 0.339, 0.8139, 0.6606], ["O", 0.6393, 0.9331, 0.614], ["O", 0.7097, 0.8937, 0.8224], ["In", 0.594, 0.4169, 0.8225], ["O", 0.6049, 0.0269, 0.6808], ["In", 0.1991, 0.1249, 0.7284], ["O", 0.8128, 0.5281, 0.813], ["O", 0.5325, 0.5516, 0.8021], ["In", 0.1936, 0.542, 0.8507], ["O", 0.7728, 0.653, 0.6244], ["O", 0.7199, 0.8301, 0.9588], ["O", 0.7259, 0.3134, 0.6185], ["In", 0.2649, 0.1768, 0.656], ["O", 0.6019, 0.2573, 0.6856], ["O", 0.1254, 0.6762, 0.7162], ["P", 0.1462, 0.2382, 0.8399], ["O", 0.3981, 0.9965, 0.8077], ["O", 0.68, 0.5349, 0.9114], ["In", 0.4732, 0.1585, 0.9337], ["In", 0.5451, 0.868, 0.6514], ["O", 0.1481, 0.9063, 0.7221], ["O", 0.1809, 0.8655, 0.963], ["P", 0.1781, 0.5063, 0.6323], ["P", 0.3755, 0.5502, 0.9023], ["O", 0.1727, 0.4342, 0.7677], ["O", 0.1196, 0.3293, 0.8621], ["O", 0.1821, 0.3795, 0.6202], ["O", 0.9322, 0.5163, 0.9068], ["O", 0.3096, 0.6385, 0.6209], ["P", 0.9526, 0.0964, 0.64], ["O", 0.9138, 0.248, 0.9161], ["O", 0.1784, 0.8267, 0.6229], ["O", 0.1428, 0.2931, 0.9621], ["O", 0.6593, 0.1251, 0.7987], ["O", 0.6429, 0.8667, 0.8738], ["P", 0.6339, 0.6078, 0.6404], ["P", 0.776, 0.178, 0.9339], ["O", 0.8387, 0.0038, 0.6641], ["O", 0.3588, 0.9458, 0.9251], ["O", 0.8245, 0.2633, 0.6834], ["O", 0.3618, 0.2303, 0.6203], ["O", 0.2651, 0.9908, 0.6629], ["P", 0.2142, 0.8156, 0.7328], ["In", 0.531, 0.4096, 0.7016], ["O", 0.4993, 0.146, 0.9753], ["O", 0.7474, 0.8527, 0.7053], ["O", 0.0406, 0.0305, 0.9623], ["O", 0.0605, 0.2289, 0.8139]]}, "structure_after_r2scan": {"lattice_angstrom": [[9.567, 5.524, 0.0], [-9.567, 5.524, 0.0], [0.0, 0.0, 48.026]], "sites_fractional": [["Ga", 0.9972, 0.4971, 0.5842], ["Ga", 0.1679, 0.8321, 0.584], ["Ga", 0.9958, 0.9978, 0.5828], ["Ga", 0.1645, 0.3331, 0.5829], ["Ga", 0.3279, 0.6606, 0.5819], ["Ga", 0.3352, 0.1699, 0.5839], ["Ga", 0.4973, 0.4968, 0.5831], ["Ga", 0.6601, 0.8389, 0.583], ["Ga", 0.4967, 0.9951, 0.586], ["Ga", 0.6677, 0.3294, 0.5847], ["Ga", 0.8235, 0.6652, 0.5853], ["Ga", 0.8292, 0.1592, 0.5867], ["N", 0.1618, 0.6637, 0.5702], ["N", 0.3315, 0.0009, 0.5709], ["N", 0.1634, 0.1654, 0.571], ["N", 0.3324, 0.4962, 0.5695], ["N", 0.488, 0.8286, 0.5696], ["N", 0.5059, 0.3356, 0.5702], ["N", 0.6628, 0.6707, 0.571], ["N", 0.8329, 0.9999, 0.5698], ["N", 0.6639, 0.1587, 0.5718], ["N", 0.8334, 0.5037, 0.572], ["N", 0.9965, 0.8291, 0.5727], ["N", 0.9935, 0.3292, 0.5712], ["Ga", 0.1658, 0.6663, 0.53], ["Ga", 0.3338, 0.0004, 0.5306], ["Ga", 0.1666, 0.1668, 0.5302], ["Ga", 0.3336, 0.4996, 0.5295], ["Ga", 0.4983, 0.8335, 0.5297], ["Ga", 0.5013, 0.3337, 0.5301], ["Ga", 0.6664, 0.6677, 0.5303], ["Ga", 0.8334, 0.001, 0.5299], ["Ga", 0.6664, 0.1648, 0.531], ["Ga", 0.8335, 0.5007, 0.5308], ["Ga", 0.9994, 0.8322, 0.5308], ["Ga", 0.9983, 0.3322, 0.5306], ["N", 0.0, 0.5, 0.5168], ["N", 0.1667, 0.8333, 0.5168], ["N", 0.0, 0.0, 0.5168], ["N", 0.1667, 0.3333, 0.5168], ["N", 0.3333, 0.6667, 0.5168], ["N", 0.3333, 0.1667, 0.5168], ["N", 0.5, 0.5, 0.5168], ["N", 0.6667, 0.8333, 0.5168], ["N", 0.5, 0.0, 0.5168], ["N", 0.6667, 0.3333, 0.5168], ["N", 0.8333, 0.6667, 0.5168], ["N", 0.8333, 0.1667, 0.5168], ["Ga", 0.0, 0.5, 0.4761], ["Ga", 0.1667, 0.8333, 0.4761], ["Ga", 0.0, 0.0, 0.4761], ["Ga", 0.1667, 0.3333, 0.4761], ["Ga", 0.3333, 0.6667, 0.4761], ["Ga", 0.3333, 0.1667, 0.4761], ["Ga", 0.5, 0.5, 0.4761], ["Ga", 0.6667, 0.8333, 0.4761], ["Ga", 0.5, 0.0, 0.4761], ["Ga", 0.6667, 0.3333, 0.4761], ["Ga", 0.8333, 0.6667, 0.4761], ["Ga", 0.8333, 0.1667, 0.4761], ["N", 0.1667, 0.6667, 0.4627], ["N", 0.3333, 1.0, 0.4627], ["N", 0.1667, 0.1667, 0.4627], ["N", 0.3333, 0.5, 0.4627], ["N", 0.5, 0.8333, 0.4627], ["N", 0.5, 0.3333, 0.4627], ["N", 0.6667, 0.6667, 0.4627], ["N", 0.8333, 1.0, 0.4627], ["N", 0.6667, 0.1667, 0.4627], ["N", 0.8333, 0.5, 0.4627], ["N", 0.0, 0.8333, 0.4627], ["N", 1.0, 0.3333, 0.4627], ["Ga", 0.1667, 0.6667, 0.422], ["Ga", 0.3333, 1.0, 0.422], ["Ga", 0.1667, 0.1667, 0.422], ["Ga", 0.3333, 0.5, 0.422], ["Ga", 0.5, 0.8333, 0.422], ["Ga", 0.5, 0.3333, 0.422], ["Ga", 0.6667, 0.6667, 0.422], ["Ga", 0.8333, 1.0, 0.422], ["Ga", 0.6667, 0.1667, 0.422], ["Ga", 0.8333, 0.5, 0.422], ["Ga", 0.0, 0.8333, 0.422], ["Ga", 1.0, 0.3333, 0.422], ["N", 0.0, 0.5, 0.4087], ["N", 0.1667, 0.8333, 0.4087], ["N", 0.0, 0.0, 0.4087], ["N", 0.1667, 0.3333, 0.4087], ["N", 0.3333, 0.6667, 0.4087], ["N", 0.3333, 0.1667, 0.4087], ["N", 0.5, 0.5, 0.4087], ["N", 0.6667, 0.8333, 0.4087], ["N", 0.5, 0.0, 0.4087], ["N", 0.6667, 0.3333, 0.4087], ["N", 0.8333, 0.6667, 0.4087], ["N", 0.8333, 0.1667, 0.4087], ["Ga", 0.0, 0.5, 0.3679], ["Ga", 0.1667, 0.8333, 0.3679], ["Ga", 0.0, 0.0, 0.3679], ["Ga", 0.1667, 0.3333, 0.3679], ["Ga", 0.3333, 0.6667, 0.3679], ["Ga", 0.3333, 0.1667, 0.3679], ["Ga", 0.5, 0.5, 0.3679], ["Ga", 0.6667, 0.8333, 0.3679], ["Ga", 0.5, 0.0, 0.3679], ["Ga", 0.6667, 0.3333, 0.3679], ["Ga", 0.8333, 0.6667, 0.3679], ["Ga", 0.8333, 0.1667, 0.3679], ["N", 0.1667, 0.6667, 0.3546], ["N", 0.3333, 1.0, 0.3546], ["N", 0.1667, 0.1667, 0.3546], ["N", 0.3333, 0.5, 0.3546], ["N", 0.5, 0.8333, 0.3546], ["N", 0.5, 0.3333, 0.3546], ["N", 0.6667, 0.6667, 0.3546], ["N", 0.8333, 1.0, 0.3546], ["N", 0.6667, 0.1667, 0.3546], ["N", 0.8333, 0.5, 0.3546], ["N", 0.0, 0.8333, 0.3546], ["N", 1.0, 0.3333, 0.3546], ["H", 0.3333, 1.0, 0.3333], ["H", 0.1667, 0.1667, 0.3333], ["H", 0.3333, 0.5, 0.3333], ["H", 0.5, 0.8333, 0.3333], ["H", 0.6667, 0.6667, 0.3333], ["H", 0.6667, 0.1667, 0.3333], ["H", 0.8333, 0.5, 0.3333], ["H", 0.0, 0.8333, 0.3333], ["H", 1.0, 0.3333, 0.3333], ["Ga", 0.9945, 0.4957, 0.0005], ["Ga", 0.1635, 0.8333, 0.001], ["Ga", 0.0045, 0.0056, 0.0025], ["Ga", 0.1728, 0.336, 0.0012], ["Ga", 0.3448, 0.6863, 0.0003], ["Ga", 0.3412, 0.1633, 0.999], ["Ga", 0.5221, 0.4961, 0.9984], ["Ga", 0.6729, 0.8352, 0.9981], ["Ga", 0.4979, 0.0056, 0.9996], ["Ga", 0.6493, 0.3254, 0.9988], ["Ga", 0.8348, 0.6663, 0.9989], ["Ga", 0.8345, 0.1685, 0.0017], ["N", 0.1664, 0.6652, 0.0122], ["N", 0.3272, 0.9942, 0.0146], ["N", 0.1738, 0.1702, 0.0138], ["N", 0.346, 0.5099, 0.0084], ["N", 0.5125, 0.8436, 0.0138], ["N", 0.4905, 0.3271, 0.0159], ["N", 0.6714, 0.6681, 0.013], ["N", 0.8373, 0.0027, 0.0134], ["N", 0.6719, 0.1706, 0.0142], ["N", 0.8306, 0.498, 0.0132], ["N", 0.9996, 0.8353, 0.0133], ["N", 0.0057, 0.3347, 0.0134], ["Ga", 0.1662, 0.6663, 0.0538], ["Ga", 0.333, 0.0001, 0.0544], ["Ga", 0.1688, 0.1672, 0.0542], ["Ga", 0.3365, 0.5019, 0.0528], ["Ga", 0.5031, 0.836, 0.054], ["Ga", 0.4988, 0.3323, 0.055], ["Ga", 0.6675, 0.6669, 0.0535], ["Ga", 0.833, 0.9998, 0.054], ["Ga", 0.667, 0.1677, 0.0541], ["Ga", 0.8319, 0.4994, 0.0535], ["Ga", 0.9994, 0.8329, 0.0541], ["Ga", 0.0003, 0.3334, 0.0542], ["N", 0.0, 0.5, 0.0674], ["N", 0.1667, 0.8333, 0.0674], ["N", 0.0, 0.0, 0.0674], ["N", 0.1667, 0.3333, 0.0674], ["N", 0.3333, 0.6667, 0.0674], ["N", 0.3333, 0.1667, 0.0674], ["N", 0.5, 0.5, 0.0674], ["N", 0.6667, 0.8333, 0.0674], ["N", 0.5, 0.0, 0.0674], ["N", 0.6667, 0.3333, 0.0674], ["N", 0.8333, 0.6667, 0.0674], ["N", 0.8333, 0.1667, 0.0674], ["Ga", 0.0, 0.5, 0.1082], ["Ga", 0.1667, 0.8333, 0.1082], ["Ga", 0.0, 0.0, 0.1082], ["Ga", 0.1667, 0.3333, 0.1082], ["Ga", 0.3333, 0.6667, 0.1082], ["Ga", 0.3333, 0.1667, 0.1082], ["Ga", 0.5, 0.5, 0.1082], ["Ga", 0.6667, 0.8333, 0.1082], ["Ga", 0.5, 0.0, 0.1082], ["Ga", 0.6667, 0.3333, 0.1082], ["Ga", 0.8333, 0.6667, 0.1082], ["Ga", 0.8333, 0.1667, 0.1082], ["N", 0.1667, 0.6667, 0.1215], ["N", 0.3333, 1.0, 0.1215], ["N", 0.1667, 0.1667, 0.1215], ["N", 0.3333, 0.5, 0.1215], ["N", 0.5, 0.8333, 0.1215], ["N", 0.5, 0.3333, 0.1215], ["N", 0.6667, 0.6667, 0.1215], ["N", 0.8333, 1.0, 0.1215], ["N", 0.6667, 0.1667, 0.1215], ["N", 0.8333, 0.5, 0.1215], ["N", 0.0, 0.8333, 0.1215], ["N", 1.0, 0.3333, 0.1215], ["Ga", 0.1667, 0.6667, 0.1622], ["Ga", 0.3333, 1.0, 0.1622], ["Ga", 0.1667, 0.1667, 0.1622], ["Ga", 0.3333, 0.5, 0.1622], ["Ga", 0.5, 0.8333, 0.1622], ["Ga", 0.5, 0.3333, 0.1622], ["Ga", 0.6667, 0.6667, 0.1622], ["Ga", 0.8333, 1.0, 0.1622], ["Ga", 0.6667, 0.1667, 0.1622], ["Ga", 0.8333, 0.5, 0.1622], ["Ga", 0.0, 0.8333, 0.1622], ["Ga", 1.0, 0.3333, 0.1622], ["N", 0.0, 0.5, 0.1756], ["N", 0.1667, 0.8333, 0.1756], ["N", 0.0, 0.0, 0.1756], ["N", 0.1667, 0.3333, 0.1756], ["N", 0.3333, 0.6667, 0.1756], ["N", 0.3333, 0.1667, 0.1756], ["N", 0.5, 0.5, 0.1756], ["N", 0.6667, 0.8333, 0.1756], ["N", 0.5, 0.0, 0.1756], ["N", 0.6667, 0.3333, 0.1756], ["N", 0.8333, 0.6667, 0.1756], ["N", 0.8333, 0.1667, 0.1756], ["Ga", 0.0, 0.5, 0.2163], ["Ga", 0.1667, 0.8333, 0.2163], ["Ga", 0.0, 0.0, 0.2163], ["Ga", 0.1667, 0.3333, 0.2163], ["Ga", 0.3333, 0.6667, 0.2163], ["Ga", 0.3333, 0.1667, 0.2163], ["Ga", 0.5, 0.5, 0.2163], ["Ga", 0.6667, 0.8333, 0.2163], ["Ga", 0.5, 0.0, 0.2163], ["Ga", 0.6667, 0.3333, 0.2163], ["Ga", 0.8333, 0.6667, 0.2163], ["Ga", 0.8333, 0.1667, 0.2163], ["N", 0.1667, 0.6667, 0.2296], ["N", 0.3333, 1.0, 0.2296], ["N", 0.1667, 0.1667, 0.2296], ["N", 0.3333, 0.5, 0.2296], ["N", 0.5, 0.8333, 0.2296], ["N", 0.5, 0.3333, 0.2296], ["N", 0.6667, 0.6667, 0.2296], ["N", 0.8333, 1.0, 0.2296], ["N", 0.6667, 0.1667, 0.2296], ["N", 0.8333, 0.5, 0.2296], ["N", 0.0, 0.8333, 0.2296], ["N", 1.0, 0.3333, 0.2296], ["H", 0.3333, 1.0, 0.2509], ["H", 0.1667, 0.1667, 0.2509], ["H", 0.3333, 0.5, 0.2509], ["H", 0.5, 0.8333, 0.2509], ["H", 0.6667, 0.6667, 0.2509], ["H", 0.6667, 0.1667, 0.2509], ["H", 0.8333, 0.5, 0.2509], ["H", 0.0, 0.8333, 0.2509], ["H", 1.0, 0.3333, 0.2509], ["P", 0.3115, 0.9097, 0.6421], ["O", 0.8194, 0.7059, 0.7326], ["P", 0.2812, 0.8289, 0.9458], ["O", 0.4653, 0.114, 0.7561], ["O", 0.0996, 0.3904, 0.7271], ["O", 0.9151, 0.8296, 0.6768], ["O", 0.6083, 0.3675, 0.7402], ["O", 0.5769, 0.4732, 0.8639], ["O", 0.6689, 0.042, 0.9217], ["O", 0.1596, 0.6601, 0.876], ["O", 0.0927, 0.7161, 0.8184], ["O", 0.9774, 0.9914, 0.622], ["In", 0.8967, 0.2521, 0.8124], ["O", 0.1016, 0.1058, 0.859], ["O", 0.3284, 0.2539, 0.6947], ["P", 0.1631, 0.1774, 0.9496], ["P", 0.8714, 0.9273, 0.6896], ["In", 0.075, 0.4644, 0.9308], ["O", 0.6515, 0.7702, 0.7554], ["In", 0.7952, 0.4946, 0.9421], ["O", 0.0383, 0.5029, 0.6231], ["O", 0.709, 0.15, 0.7231], ["O", 0.83, 0.0978, 0.8574], ["O", 0.3553, 0.2616, 0.7535], ["O", 0.2881, 0.2799, 0.8268], ["In", 0.66, 0.8457, 0.9216], ["O", 0.4453, 0.9957, 0.6238], ["In", 0.3463, 0.3782, 0.7886], ["O", 0.6044, 0.2511, 0.8413], ["O", 0.6266, 0.4395, 0.9706], ["O", 0.2086, 0.8295, 0.7646], ["O", 0.9268, 0.6126, 0.8593], ["P", 0.5618, 0.4304, 0.894], ["In", 0.5498, 0.7403, 0.798], ["O", 0.3802, 0.8305, 0.9693], ["O", 0.5088, 0.5246, 0.6213], ["P", 0.7004, 0.1777, 0.6918], ["O", 0.6326, 0.4958, 0.663], ["O", 0.3967, 0.5939, 0.8724], ["O", 0.4912, 0.8687, 0.7788], ["In", 0.3053, 0.8273, 0.8008], ["O", 0.9496, 0.308, 0.7707], ["O", 0.6218, 0.7159, 0.6559], ["O", 0.8953, 0.1685, 0.6246], ["In", 0.9775, 0.8537, 0.9347], ["O", 0.4332, 0.4397, 0.9062], ["O", 0.2262, 0.4564, 0.9099], ["P", 0.9632, 0.5871, 0.828], ["O", 0.0394, 0.7805, 0.8994], ["O", 0.8235, 0.1555, 0.9632], ["O", 0.372, 0.8784, 0.7226], ["In", 0.9704, 0.7257, 0.7044], ["O", 0.1808, 0.5029, 0.6641], ["In", 0.5554, 0.994, 0.7458], ["O", 0.5156, 0.2765, 0.8989], ["O", 0.3047, 0.1926, 0.959], ["P", 0.6887, 0.9594, 0.8531], ["O", 0.0776, 0.1741, 0.6588], ["P", 0.6882, 0.7179, 0.7297], ["P", 0.5691, 0.1147, 0.8273], ["In", 0.7813, 0.419, 0.6535], ["O", 0.2081, 0.6859, 0.9333], ["O", 0.9207, 0.5488, 0.6822], ["O", 0.4616, 0.6664, 0.9229], ["O", 0.7179, 0.2743, 0.9342], ["P", 0.0838, 0.3307, 0.7566], ["O", 0.993, 0.4624, 0.8297], ["O", 0.9581, 0.4675, 0.9629], ["P", 0.0253, 0.6499, 0.8863], ["O", 0.5776, 0.0126, 0.8501], ["O", 0.8725, 0.9239, 0.911], ["O", 0.0893, 0.1946, 0.7548], ["O", 0.8821, 0.6894, 0.9611], ["In", 0.0381, 0.4616, 0.6952], ["O", 0.3459, 0.6792, 0.8174], ["In", 0.9747, 0.1121, 0.8902], ["O", 0.566, 0.5884, 0.717], ["P", 0.4971, 0.2618, 0.7596], ["O", 0.1473, 0.1614, 0.9186], ["O", 0.9783, 0.0356, 0.7085], ["O", 0.5225, 0.3095, 0.79], ["O", 0.3461, 0.8165, 0.6603], ["O", 0.6521, 0.9243, 0.6147], ["O", 0.693, 0.8906, 0.8259], ["In", 0.6195, 0.4383, 0.8245], ["O", 0.621, 0.0397, 0.6768], ["In", 0.1828, 0.1304, 0.7252], ["O", 0.8292, 0.545, 0.8123], ["O", 0.5286, 0.5465, 0.8038], ["In", 0.2238, 0.5552, 0.8485], ["O", 0.7729, 0.6452, 0.6246], ["O", 0.6974, 0.8212, 0.9618], ["O", 0.7185, 0.3124, 0.6194], ["In", 0.2673, 0.1773, 0.6546], ["O", 0.6312, 0.2702, 0.6861], ["O", 0.1222, 0.6855, 0.7206], ["P", 0.1408, 0.2257, 0.8387], ["O", 0.4204, 0.0317, 0.8166], ["O", 0.691, 0.533, 0.9101], ["In", 0.481, 0.1596, 0.9336], ["In", 0.5492, 0.8642, 0.6506], ["O", 0.1617, 0.9238, 0.7216], ["O", 0.1724, 0.8604, 0.961], ["P", 0.1752, 0.5049, 0.6325], ["P", 0.3801, 0.5491, 0.9024], ["O", 0.2123, 0.4392, 0.7739], ["O", 0.1292, 0.3405, 0.8556], ["O", 0.178, 0.3769, 0.6206], ["O", 0.9471, 0.5229, 0.9062], ["O", 0.3055, 0.636, 0.6206], ["P", 0.9511, 0.0889, 0.6405], ["O", 0.9193, 0.2452, 0.9162], ["O", 0.1842, 0.8271, 0.6226], ["O", 0.1484, 0.2997, 0.9616], ["O", 0.684, 0.1444, 0.8052], ["O", 0.6441, 0.8632, 0.8775], ["P", 0.6337, 0.6021, 0.6407], ["P", 0.7819, 0.1771, 0.9342], ["O", 0.8334, 0.9927, 0.6639], ["O", 0.3601, 0.9468, 0.9249], ["O", 0.8517, 0.2728, 0.6806], ["O", 0.3611, 0.2323, 0.6188], ["O", 0.2769, 0.9972, 0.6616], ["P", 0.2268, 0.8331, 0.7333], ["In", 0.5382, 0.3959, 0.7018], ["O", 0.5035, 0.1455, 0.9748], ["O", 0.7294, 0.8455, 0.7063], ["O", 0.0441, 0.0351, 0.9628], ["O", 0.0391, 0.1857, 0.8139]]}, "definitions": "The barrier for holes is the channel's valence edge less the insulator's, and that for electrons is the insulator's conduction edge less the channel's. By our own rule, the glass's valence edge passes over one filled level for every 20 anions, which in oxides usually puts it 0.2 to 0.7 eV under the highest, and with nitrogen can put it further. Its conduction edge passes over up to as many empty levels that are spread over fewer than ten atoms.", "run_times": ["r²SCAN and HSE06 on the channel's crystal (4 atoms): 11 s on 16 vCPUs (Intel Xeon).", "melt, quench and vibrations of the glass with PET-MAD, 6 runs (114 atoms): 2,423 to 3,246 s each on 4 vCPUs (AMD EPYC).", "r²SCAN relaxation of the glass in the DFT code, 6 runs (114 atoms): 296 to 1,104 s each on 16 vCPUs (AMD EPYC, Intel Xeon).", "levels of the glass in the DFT code, once with HSE06 and twice with dielectric-dependent PBE0, 6 runs (114 atoms): 406 to 726 s each on 16 vCPUs (AMD EPYC, Intel Xeon).", "melt and quench of the insulator on the channel with PET-MAD, 10 runs (297 atoms): 1,198 to 2,196 s each on 16 vCPUs (AMD EPYC).", "r²SCAN relaxation of the stack in the DFT code, 10 runs (387 atoms): 437 to 771 s each on 16 vCPUs (AMD EPYC)."]}